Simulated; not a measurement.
{"series": "X• + NH₃ → X–NH₂ + H (X is the site's own atom), at the dangling bond that H166 leaves in a stack of Si₃N₄ on the polar faces of Al₀.₂₅Ga₀.₇₅N, and in stacks of the same bonding, by the channel's share of Al", "what_changes": "the channel's share of Al", "about": "These values are gathered from the members' own records, and the series may have further members that aren't given here. A pair of members is compared in the methods that have both. The methods disagree on it if two put it in opposite orders, each by more than any stated margin, and it's otherwise too close to tell if one is within that margin. Signs are counted likewise. A percentage is null where the mean size is within the margin. Agreement between methods doesn't show that they're right.", "quantities": [{"quantity": "the reverse barrier, in eV", "methods_and_checks": ["Plane-wave PAW DFT, with waves that fade out about a cutoff of 510 eV and end at 561, the one k-point (¼, ¼, ¼) and 0.01 eV of Gaussian smearing. A learned potential proposed each route, and r²SCAN and HSE06 each relaxed its ends and its elastic band, unless a member's note says otherwise. The other hybrids are single points on HSE06's path, and the other functionals on r²SCAN's. Each member has its own lowest route, so the partner atoms can differ, as well as what the series changes. A route has a start and an end. Each is this route's own local minimum, with the reactants or the products side by side, and their lowest form can lie well under it. A site alone was relaxed once from the clean stack's structure, with no search for lower forms. Against 10 measured activation energies of H₂'s reaction with dangling bonds and of the H's loss, with zero-point terms, HSE06 was 0.35 eV off on average (16% of their size). That missed our marks, but beat predicting no change between like cases. The others' mean misses were: HISS 0.36 eV (17%), r²SCAN 0.39 eV (18%). At the Si and Ge of a channel, its barriers counted from H₂ in the gas were on average 0.33 eV too low (21%), and its energies to free an H atom 0.48 eV too high (18%). Some of the measured barriers count from H₂ dissolved in the oxide, which could move that first error by 0.1 eV (6%) either way. Those are all in Si, SiGe, SiC or SiO₂, and no other material's, passivant's or step's energy was checked."], "members": [{"member": "0%: a dangling bond on Si, backed by three N, with GaN", "note": "In r²SCAN the step between the relaxed ends differs from its name, as Si223–N250 also forms and Si165–N293 is bonded at both ends. In r²SCAN the H that is given off ends bonded to N177, and not as a free atom. The hybrids' values are single points on r²SCAN's path. In HSE06, HISS, r²SCAN, r²SCAN+rVV10 and RPBE throughout the step a carrier stays in the stack's own bands, or on atoms further from the site, so the reacting atoms have another charge than the cell's, and the energies have no correction.", "HSE06": 0.75, "HISS": 0.93, "r²SCAN": 0.71, "r²SCAN+rVV10": 0.7, "RPBE": 0.58}, {"member": "25%: a dangling bond on Si, backed by three N, with Al₀.₂₅Ga₀.₇₅N", "note": "In HSE06 and r²SCAN the step between the relaxed ends differs from its name, as N157–Si201 also forms and Si165–N293 is bonded at both ends. In HSE06 the program warned that an end may lie above its minimum, which would make the barrier from it too low.", "HSE06": 0.22, "HISS": 0.38, "LC-ωPBE": 0.43, "r²SCAN": 0.21, "r²SCAN+rVV10": 0.23, "RPBE": 0.0}], "agreement": {"margin": 0.05, "all methods": {"on_each_member's_sign": {"agree": 1, "disagree": 0, "too_close_to_tell": 1}, "on_each_pair's_order": {"agree": 1, "disagree": 0}}, "HISS against HSE06": {"on_each_member's_sign": {"agree": 2, "disagree": 0}, "on_each_pair's_order": {"agree": 1, "disagree": 0}, "mean_difference": 0.17, "mean_absolute_difference_as_percent_of_the_mean_size": 35.1, "mean_absolute_difference_in_changes_between_members_as_percent_of_their_mean_size": 3.8}, "r²SCAN against HSE06": {"on_each_member's_sign": {"agree": 2, "disagree": 0}, "on_each_pair's_order": {"agree": 1, "disagree": 0}, "mean_difference": -0.025, "mean_absolute_difference_as_percent_of_the_mean_size": 5.2, "mean_absolute_difference_in_changes_between_members_as_percent_of_their_mean_size": 5.7}, "r²SCAN+rVV10 against HSE06": {"on_each_member's_sign": {"agree": 2, "disagree": 0}, "on_each_pair's_order": {"agree": 1, "disagree": 0}, "mean_difference": -0.02, "mean_absolute_difference_as_percent_of_the_mean_size": 6.2, "mean_absolute_difference_in_changes_between_members_as_percent_of_their_mean_size": 11.3}, "RPBE against HSE06": {"on_each_member's_sign": {"agree": 1, "disagree": 0, "too_close_to_tell": 1}, "on_each_pair's_order": {"agree": 1, "disagree": 0}, "mean_difference": -0.195, "mean_absolute_difference_as_percent_of_the_mean_size": 40.2, "mean_absolute_difference_in_changes_between_members_as_percent_of_their_mean_size": 9.4}}}]}